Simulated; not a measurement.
{"formula": "CaGaAs", "space_group": "Pnma", "property": "band gap", "method": {"name": "HSE06, without phonons or spin–orbit coupling", "program": "dft", "known_error": "In our tests HSE06 closed several narrow gaps, of up to 0.3 eV, and an optical one of 0.75 eV. A zero can also be false where the real crystal has a lower symmetry."}, "structure": {"cell": {"a": 7.298, "b": 4.459, "c": 8.617}, "sites": [["Ca", "4c", 0.1243, 0.25, 0.1687], ["Ga", "4c", 0.4907, 0.25, 0.9308], ["As", "4c", 0.1584, 0.25, 0.8253]], "relaxed_in": "r²SCAN", "starting_structure": "a calculated one from the Alexandria database"}, "values": {"band_gap_eV": 0.0}, "ground_state": {"method": "r²SCAN", "program": "dft", "energy_above_hull_meV_per_atom": 22, "band_gap_eV": 0.0, "magnetic_order": "none"}, "notes_on_the_results": {"notes": ["The valence and conduction bands overlap, by at least 0.17 eV.", "The remaining notes are on the crystal's structure and ground state.", "The crystal lies 22 meV per atom above another structure of this formula, one built by analogy with a form of CaGaSb, in space group Cmcm."]}, "run_times": {"this_property": ["HSE06 single point with band energies (12 atoms, 72 k-points, bands at 12 k-points): 43 s on 16 vCPUs (AMD EPYC)."]}}